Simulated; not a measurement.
{"series": "A free film of a compound in the phase polar orthorhombic (Pca2₁) with (011) faces, 8 layers of cations thick, at its crystal's own lattice, with 3 × (H2O taken up) on each face of the cell", "what_changes": "the compound", "about": "These values are gathered from the members' own records, and the series may have further members that aren't given here. A pair of members is compared in the methods that have both. The methods disagree on it if two put it in opposite orders, each by more than any stated margin, and it's otherwise too close to tell if one is within that margin. Signs are counted likewise. A percentage is null where the mean size is within the margin. Agreement between methods doesn't show that they're right.", "quantities": [{"quantity": "the film's energy over the compound's usual crystal, against free H2O at 0 K, in meV per cation", "methods_and_checks": ["Single points, in VASP unless another code is named, on r²SCAN+rVV10 structures that the learned potential PET-MAD searched, at 0 K with static nuclei. One-shot HSE06 is HSE06's energy and levels on r²SCAN+rVV10's orbitals, without self-consistency. r²SCAN+rVV10's adsorption energies of water, with no vibrations, against 10 heats measured on oxides' powders: 39% off on average (our mark is 25%), and 10 are too large in size; the changes between them are 59% off (mark 50%), and 26 of 33 go the right way. This missed our marks. r²SCAN+rVV10's adsorption energies of water and ammonia, with no vibrations, against 6 from thermal desorption off single faces of TiO2 and MgO: 24% off on average (our mark is 25%), and 5 are too large in size; the changes between them are 40% off (mark 50%), and 6 of 6 go the right way. This met our marks. r²SCAN+rVV10's surface energies with water, against 7 measured on powders: 62% off on average (our mark is 25%), and 0 are too large in size; the changes between them are 92% off (mark 50%), and 13 of 17 go the right way. This missed our marks. A search with twice the effort, from another seed, found a lower form, by over 0.02 J/m², in 3 of 34 films with an ending or moved ions that keep their phase. The largest gain was 0.09 J/m², or 8% of their mean surface energy. The records give the forms so found, but a film with no such start may have missed as much."], "members": [{"member": "HfO2", "note": "Its faces have over 11 μC/cm² of uncancelled charge. The bare film that its change counts from is only metastable, 0.36 J/m² over one that has left the phase, in r²SCAN+rVV10.", "r²SCAN+rVV10": 67.9, "r²SCAN": 64.0, "PBEsol": 43.0, "LDA": -50.5, "one-shot HSE06": 97.6}, {"member": "ZrO2", "note": "Its faces have over 11 μC/cm² of uncancelled charge. The bare film that its change counts from is only metastable, 0.37 J/m² over one that has left the phase, in r²SCAN+rVV10.", "r²SCAN+rVV10": 46.4, "r²SCAN": 43.4, "PBEsol": 27.4, "LDA": -64.4, "one-shot HSE06": 78.9}, {"member": "Hf0.5Zr0.5O2", "note": "Its faces have over 11 μC/cm² of uncancelled charge. The bare film that its change counts from is only metastable, 0.35 J/m² over one that has left the phase, in r²SCAN+rVV10.", "r²SCAN+rVV10": 55.2, "r²SCAN": 51.7, "PBEsol": 33.6, "LDA": -59.1, "one-shot HSE06": 86.3}], "agreement": {"margin": 3.0, "all methods": {"on_each_member's_sign": {"agree": 0, "disagree": 3}, "on_each_pair's_order": {"agree": 3, "disagree": 0}}, "r²SCAN against r²SCAN+rVV10": {"on_each_member's_sign": {"agree": 3, "disagree": 0}, "on_each_pair's_order": {"agree": 3, "disagree": 0}, "mean_difference": -3.47, "mean_absolute_difference_as_percent_of_the_mean_size": 6.1, "mean_absolute_difference_in_changes_between_members_as_percent_of_their_mean_size": 4.2}, "PBEsol against r²SCAN+rVV10": {"on_each_member's_sign": {"agree": 3, "disagree": 0}, "on_each_pair's_order": {"agree": 3, "disagree": 0}, "mean_difference": -21.8, "mean_absolute_difference_as_percent_of_the_mean_size": 38.6, "mean_absolute_difference_in_changes_between_members_as_percent_of_their_mean_size": 27.4}, "LDA against r²SCAN+rVV10": {"on_each_member's_sign": {"agree": 0, "disagree": 3}, "on_each_pair's_order": {"agree": 3, "disagree": 0}, "mean_difference": -114.0, "mean_absolute_difference_as_percent_of_the_mean_size": 202.7, "mean_absolute_difference_in_changes_between_members_as_percent_of_their_mean_size": 35.3}, "one-shot HSE06 against r²SCAN+rVV10": {"on_each_member's_sign": {"agree": 3, "disagree": 0}, "on_each_pair's_order": {"agree": 3, "disagree": 0}, "mean_difference": 31.1, "mean_absolute_difference_as_percent_of_the_mean_size": 55.0, "mean_absolute_difference_in_changes_between_members_as_percent_of_their_mean_size": 13.0}}}, {"quantity": "the film's gap, in eV", "methods_and_checks": ["Single points, in VASP unless another code is named, on r²SCAN+rVV10 structures that the learned potential PET-MAD searched, at 0 K with static nuclei. One-shot HSE06 is HSE06's energy and levels on r²SCAN+rVV10's orbitals, without self-consistency. The crystals' ionisation energies in HSE06, one-shot or self-consistent, against 9 from photoemission on oxides and GaN: 7% off on average (our mark is 10%), and 3 are too large in size; the changes between them are 71% off (mark 50%), and 24 of 27 go the right way. This missed our marks. A search with twice the effort, from another seed, found a lower form, by over 0.02 J/m², in 3 of 34 films with an ending or moved ions that keep their phase. The largest gain was 0.09 J/m², or 8% of their mean surface energy. The records give the forms so found, but a film with no such start may have missed as much. With hydrogen on the faces, the levels depend on which of several nearly tied arrangements is lowest. In 33 of our first 94 watered films with several forms, those within 0.1 eV of each other differed by over 0.5 eV in the vacuum's step, and by up to 1.9 eV, or 30% of an ionisation energy. One-shot gaps are wider than self-consistent ones by 10% in TiO2, 32% in CeO2, and within 5% of them in our other compounds that had both."], "members": [{"member": "HfO2", "note": "Its faces have over 11 μC/cm² of uncancelled charge. The bare film that its change counts from is only metastable, 0.36 J/m² over one that has left the phase, in r²SCAN+rVV10.", "r²SCAN+rVV10": 3.1, "one-shot HSE06": 4.39}, {"member": "ZrO2", "note": "Its faces have over 11 μC/cm² of uncancelled charge. The bare film that its change counts from is only metastable, 0.37 J/m² over one that has left the phase, in r²SCAN+rVV10.", "r²SCAN+rVV10": 3.0, "one-shot HSE06": 4.25}, {"member": "Hf0.5Zr0.5O2", "note": "Its faces have over 11 μC/cm² of uncancelled charge. The bare film that its change counts from is only metastable, 0.35 J/m² over one that has left the phase, in r²SCAN+rVV10.", "r²SCAN+rVV10": 3.02, "one-shot HSE06": 4.28}], "agreement": {"margin": 0.05, "one-shot HSE06 against r²SCAN+rVV10": {"on_each_member's_sign": {"agree": 3, "disagree": 0}, "on_each_pair's_order": {"agree": 2, "disagree": 0, "too_close_to_tell": 1}, "mean_difference": 1.27, "mean_absolute_difference_as_percent_of_the_mean_size": 41.7, "mean_absolute_difference_in_changes_between_members_as_percent_of_their_mean_size": 40.0}}}, {"quantity": "the energy of the change from the bare film, against free H2O at 0 K, in eV for each (H2O taken up)", "methods_and_checks": ["Single points, in VASP unless another code is named, on r²SCAN+rVV10 structures that the learned potential PET-MAD searched, at 0 K with static nuclei. One-shot HSE06 is HSE06's energy and levels on r²SCAN+rVV10's orbitals, without self-consistency. r²SCAN+rVV10's adsorption energies of water, with no vibrations, against 10 heats measured on oxides' powders: 39% off on average (our mark is 25%), and 10 are too large in size; the changes between them are 59% off (mark 50%), and 26 of 33 go the right way. This missed our marks. r²SCAN+rVV10's adsorption energies of water and ammonia, with no vibrations, against 6 from thermal desorption off single faces of TiO2 and MgO: 24% off on average (our mark is 25%), and 5 are too large in size; the changes between them are 40% off (mark 50%), and 6 of 6 go the right way. This met our marks. r²SCAN+rVV10's surface energies with water, against 7 measured on powders: 62% off on average (our mark is 25%), and 0 are too large in size; the changes between them are 92% off (mark 50%), and 13 of 17 go the right way. This missed our marks. A search with twice the effort, from another seed, found a lower form, by over 0.02 J/m², in 3 of 34 films with an ending or moved ions that keep their phase. The largest gain was 0.09 J/m², or 8% of their mean surface energy. The records give the forms so found, but a film with no such start may have missed as much."], "members": [{"member": "HfO2", "note": "Its faces have over 11 μC/cm² of uncancelled charge. The bare film that its change counts from is only metastable, 0.36 J/m² over one that has left the phase, in r²SCAN+rVV10.", "r²SCAN+rVV10": -1.604, "r²SCAN": -1.453, "PBEsol": -1.4, "LDA": -1.794, "one-shot HSE06": -1.269}, {"member": "ZrO2", "note": "Its faces have over 11 μC/cm² of uncancelled charge. The bare film that its change counts from is only metastable, 0.37 J/m² over one that has left the phase, in r²SCAN+rVV10.", "r²SCAN+rVV10": -1.494, "r²SCAN": -1.348, "PBEsol": -1.305, "LDA": -1.697, "one-shot HSE06": -1.189}, {"member": "Hf0.5Zr0.5O2", "note": "Its faces have over 11 μC/cm² of uncancelled charge. The bare film that its change counts from is only metastable, 0.35 J/m² over one that has left the phase, in r²SCAN+rVV10.", "r²SCAN+rVV10": -1.543, "r²SCAN": -1.394, "PBEsol": -1.346, "LDA": -1.738, "one-shot HSE06": -1.222}], "agreement": {"margin": 0.03, "all methods": {"on_each_member's_sign": {"agree": 3, "disagree": 0}, "on_each_pair's_order": {"agree": 3, "disagree": 0}}, "r²SCAN against r²SCAN+rVV10": {"on_each_member's_sign": {"agree": 3, "disagree": 0}, "on_each_pair's_order": {"agree": 3, "disagree": 0}, "mean_difference": 0.149, "mean_absolute_difference_as_percent_of_the_mean_size": 9.6, "mean_absolute_difference_in_changes_between_members_as_percent_of_their_mean_size": 4.5}, "PBEsol against r²SCAN+rVV10": {"on_each_member's_sign": {"agree": 3, "disagree": 0}, "on_each_pair's_order": {"agree": 3, "disagree": 0}, "mean_difference": 0.197, "mean_absolute_difference_as_percent_of_the_mean_size": 12.7, "mean_absolute_difference_in_changes_between_members_as_percent_of_their_mean_size": 13.6}, "LDA against r²SCAN+rVV10": {"on_each_member's_sign": {"agree": 3, "disagree": 0}, "on_each_pair's_order": {"agree": 3, "disagree": 0}, "mean_difference": -0.196, "mean_absolute_difference_as_percent_of_the_mean_size": 12.7, "mean_absolute_difference_in_changes_between_members_as_percent_of_their_mean_size": 11.8}, "one-shot HSE06 against r²SCAN+rVV10": {"on_each_member's_sign": {"agree": 3, "disagree": 0}, "on_each_pair's_order": {"agree": 3, "disagree": 0}, "mean_difference": 0.32, "mean_absolute_difference_as_percent_of_the_mean_size": 20.7, "mean_absolute_difference_in_changes_between_members_as_percent_of_their_mean_size": 27.3}}}, {"quantity": "the vacuum's level beside the polarisation's negative face, over that beside its positive one, in eV", "methods_and_checks": ["Single points, in VASP unless another code is named, on r²SCAN+rVV10 structures that the learned potential PET-MAD searched, at 0 K with static nuclei. One-shot HSE06 is HSE06's energy and levels on r²SCAN+rVV10's orbitals, without self-consistency. It hasn't been checked against measurements. A search with twice the effort, from another seed, found a lower form, by over 0.02 J/m², in 3 of 34 films with an ending or moved ions that keep their phase. The largest gain was 0.09 J/m², or 8% of their mean surface energy. The records give the forms so found, but a film with no such start may have missed as much. With hydrogen on the faces, the levels depend on which of several nearly tied arrangements is lowest. In 33 of our first 94 watered films with several forms, those within 0.1 eV of each other differed by over 0.5 eV in the vacuum's step, and by up to 1.9 eV, or 30% of an ionisation energy."], "members": [{"member": "HfO2", "note": "Its faces have over 11 μC/cm² of uncancelled charge. The bare film that its change counts from is only metastable, 0.36 J/m² over one that has left the phase, in r²SCAN+rVV10.", "r²SCAN+rVV10": 2.5, "r²SCAN": 2.51, "PBEsol": 2.26, "LDA": 2.26}, {"member": "ZrO2", "note": "Its faces have over 11 μC/cm² of uncancelled charge. The bare film that its change counts from is only metastable, 0.37 J/m² over one that has left the phase, in r²SCAN+rVV10.", "r²SCAN+rVV10": 2.05, "r²SCAN": 2.05, "PBEsol": 1.85, "LDA": 1.89}, {"member": "Hf0.5Zr0.5O2", "note": "Its faces have over 11 μC/cm² of uncancelled charge. The bare film that its change counts from is only metastable, 0.35 J/m² over one that has left the phase, in r²SCAN+rVV10.", "r²SCAN+rVV10": 2.3, "r²SCAN": 2.3, "PBEsol": 2.08, "LDA": 2.08}], "agreement": {"margin": 0.05, "all methods": {"on_each_member's_sign": {"agree": 3, "disagree": 0}, "on_each_pair's_order": {"agree": 3, "disagree": 0}}, "r²SCAN against r²SCAN+rVV10": {"on_each_member's_sign": {"agree": 3, "disagree": 0}, "on_each_pair's_order": {"agree": 3, "disagree": 0}, "mean_difference": 0.00333, "mean_absolute_difference_as_percent_of_the_mean_size": 0.1, "mean_absolute_difference_in_changes_between_members_as_percent_of_their_mean_size": 2.2}, "PBEsol against r²SCAN+rVV10": {"on_each_member's_sign": {"agree": 3, "disagree": 0}, "on_each_pair's_order": {"agree": 3, "disagree": 0}, "mean_difference": -0.22, "mean_absolute_difference_as_percent_of_the_mean_size": 9.6, "mean_absolute_difference_in_changes_between_members_as_percent_of_their_mean_size": 8.9}, "LDA against r²SCAN+rVV10": {"on_each_member's_sign": {"agree": 3, "disagree": 0}, "on_each_pair's_order": {"agree": 3, "disagree": 0}, "mean_difference": -0.207, "mean_absolute_difference_as_percent_of_the_mean_size": 9.1, "mean_absolute_difference_in_changes_between_members_as_percent_of_their_mean_size": 17.8}}}, {"quantity": "the polar shift in the film's middle, as a percentage of the crystal's", "methods_and_checks": ["Single points, in VASP unless another code is named, on r²SCAN+rVV10 structures that the learned potential PET-MAD searched, at 0 K with static nuclei. One-shot HSE06 is HSE06's energy and levels on r²SCAN+rVV10's orbitals, without self-consistency. It hasn't been checked against measurements. A search with twice the effort, from another seed, found a lower form, by over 0.02 J/m², in 3 of 34 films with an ending or moved ions that keep their phase. The largest gain was 0.09 J/m², or 8% of their mean surface energy. The records give the forms so found, but a film with no such start may have missed as much. With hydrogen on the faces, the levels depend on which of several nearly tied arrangements is lowest. In 33 of our first 94 watered films with several forms, those within 0.1 eV of each other differed by over 0.5 eV in the vacuum's step, and by up to 1.9 eV, or 30% of an ionisation energy."], "members": [{"member": "HfO2", "note": "Its faces have over 11 μC/cm² of uncancelled charge. The bare film that its change counts from is only metastable, 0.36 J/m² over one that has left the phase, in r²SCAN+rVV10.", "r²SCAN+rVV10": 66.0}, {"member": "ZrO2", "note": "Its faces have over 11 μC/cm² of uncancelled charge. The bare film that its change counts from is only metastable, 0.37 J/m² over one that has left the phase, in r²SCAN+rVV10.", "r²SCAN+rVV10": 63.0}, {"member": "Hf0.5Zr0.5O2", "note": "Its faces have over 11 μC/cm² of uncancelled charge. The bare film that its change counts from is only metastable, 0.35 J/m² over one that has left the phase, in r²SCAN+rVV10.", "r²SCAN+rVV10": 64.0}]}]}